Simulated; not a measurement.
{"title": "SiH₂ leaving (*C)SiH₃, on 4H-SiC(0001), with one H on each top Si atom (after 2 H₂)", "sort": "elimination of a divalent product", "process": "chemical etching, by neutral molecules or atoms in a vacuum, with no ions, light or solvent", "equation": "(*C)SiH₃ → *CH + SiH₂(g)", "notation": "A star marks an atom that is bound to the rest of the solid, a dot a dangling bond, and (g) one molecule or atom in the gas.", "surface": "4H-SiC(0001), with one H on each top Si atom. The surface had already been through (*C)₃SiH + H₂(g) → (*C)₂SiH₂ + *CH. Then came (*C)₂SiH₂ + H₂(g) → (*C)SiH₃ + *CH. Each earlier step gave the lowest such product that a search found, whatever its barrier.", "series": [{"series": "A surface atom hands back one end group and leaves with two (the atom's end groups: H₃; the atom's bonds to the solid: 1; the earlier steps: 2 × H₂; the group that moves: H)", "what_changes": "the surface and its site", "here": "4H-SiC(0001), with one H on each top Si atom; site 1; (*C)SiH₃"}], "method": {"slab": "The slab was cut from the bulk crystal, with 4 bilayers and an H-capped back. The lowest bilayer and its H are held. For this record DFT relaxed all but the 36 held atoms of the slab's 124 (Si₄₈C₄₈H₂₈), in a periodic cell of 10.65 by 10.65 Å at 120° (0.98 nm²) that is 25 Å high. The cell's sides and the held atoms' places were set beforehand, with our DFT code, another plane-wave PAW code.", "dft": "Plane-wave PAW DFT in VASP 6.6.1, with a cutoff of 500 eV, the Γ point alone, Gaussian smearing of 0.01 eV and a dipole correction. Each gas is one molecule in a box, at the same cutoff. The PAW datasets are VASP's C_GW_new, H_GW and Si, whose projectors are applied in real space on slabs. Structures were converged on r²SCAN+rVV10's own forces, to 0.03 eV/Å unless a doubt says otherwise, by our optimiser, in which a learned potential only chooses the next point. Each energy is then a single point from a fresh start, with its total moment held at a whole number. Where a closed shell on a slab had orbitals that polarise easily, or a narrow gap, a start with opposed moments was tried too, and a triplet if that won, if the gap was narrow or, in r²SCAN+rVV10, if one atom had filled and empty levels close together. A molecule with a small gap was tried at other total moments. Other methods began from r²SCAN+rVV10's moments, and on a slab kept an open shell's total. The lowest state is given, and that search can miss a lower one. The values in HSE06-D3(BJ), rev-vdW-DF2 and RPBE are such single points on r²SCAN+rVV10's structures, and not those methods' own minima or saddles. RPBE has no dispersion term, so can put a state that dispersion binds, as it does a large adsorbed molecule, far too high. Short launches in RPBE start each run, seed its spins, and print the charges of r²SCAN+rVV10's orbitals, which they then hold still. Their energies and forces, of which VASP can warn, aren't used. HSE06's exact exchange is on VASP's coarser grid (PRECFOCK = Fast), which by an estimate puts about 1% of such cases off by 0.02 to 0.05 eV, or over 10% of a small value.", "search": "Paths were searched with the potential PET-MAD (PET-MAD-S 1.6, learned from r²SCAN without spin), with D3(BJ) added. From 3 choices of reacting atoms it relaxed 240 poses with the bonds half made, tried to climb from 5 of them to saddles, and drove the bonds from 78 other starts, and found 0 paths. A path, or another reaction altogether, may exist. Beside those counts, a second search from 23 new starts, with another learned potential, offered DFT no further path. The lowest product was also sought by a second search, from new starts.", "zero_point_terms": "They are harmonic, from the vibrations of 10 atoms at and around the reacting bonds, with all the others held. DFT's are from central differences of 0.03 Å, which soften the turning of an X–H, so that a free H₂'s or HF's reads up to about 200i cm⁻¹. "}, "known_errors": ["Against seven measured activation energies of eliminations from silanes, halodisilanes and germanes in the gas, r²SCAN+rVV10 with zero-point terms was off by 0.18 eV on average (8%), and missed our mark on the changes between like reactions (0.28 eV off, or about 100% of their mean size). On those molecules ωB97M-V (7%) and CCSD(T) (5%) met our marks. Taking SiF₂, SiCl₂, GeCl₂ or GeBr₂ out of a whole dimer on a perfect (100) terrace needed about twice the energy that their measured desorption temperatures imply (2.1 eV or 93% more, for an assumed prefactor of 10¹⁴ per second), which missed our mark, so a real face probably loses them by another route. These checks, and any counts of repeated searches, are from calculations in our DFT code, another code. The quickest 26 of 28 steps that were searched afresh in both codes had the same sort of outcome, though in one a search found only a part of the path. Their r²SCAN+rVV10 barriers and other energies differed by a mean 0.018 eV (under 2%), and by at most 0.05 eV but for two reaction energies (0.13 and 0.28 eV), whose searches probably found different products. The other 2 weren't compared.", "In a random 44 steps with a whole barrier, a harder search from another seed moved that by a mean 0.04 eV (3%), and lowered no highest saddle by over 0.05 eV, but in two it found only a barrier 0.3 or 0.5 eV (5 or 48%) higher. Of eight with a partial or stray path, it lowered one by 1.05 eV (75% of those barriers' mean). Of 11 with no barrier, it gave a saddle in one. ", "Energies are electronic ones, extrapolated to no smearing, with no zero-point, thermal or entropy terms and no spin–orbit coupling. They hold for this slab and coverage, and the slab's size wasn't varied for this case.", "A surface that earlier steps prepared may not be in its lowest form. ", "An earlier step can leave the site far uphill, by up to 4 eV on diamond and SiC and about 1 eV on H-ended (110) faces of Si and Ge. The next step can relieve that strain, which may then be half or more of its reaction energy.", "The earlier steps leave the group in a pit, where its neighbours' new atoms can press on it, and its leaving relieves that strain. "], "reacting_bonds": {"mechanism_searched": "The reacting Si atom hands H to the C atom below it, and leaves.", "where_the_product's_search_began": "directly", "bonds_to_form": ["C82–H109"], "bonds_to_break": ["Si85–H109", "Si85–C82"]}, "outcome": "No path for this step was found, so the barrier is unknown. The search ended thus: “The search with the potential found no path.” The product is the lowest that a separate search with the potential found, relaxed by DFT.", "values": [{"quantity": "barrier", "definition": "No path was found.", "eV": null}, {"quantity": "reaction energy", "definition": "The energy of the products apart less that of the surface before the step. It's negative where the step releases energy. The surface after is the lowest of 2 relaxed forms.", "eV": {"r²SCAN+rVV10": 1.46, "HSE06-D3(BJ)": 1.62, "rev-vdW-DF2": 1.27, "RPBE": 0.54}, "agreement": "The slab's 3 methods with dispersion agree on the sign, and span 0.35 eV, or 24% of r²SCAN+rVV10's value. RPBE, without dispersion, has the same sign as r²SCAN+rVV10.", "zero_point_term_to_add_eV": {"r²SCAN+rVV10": -0.13}}], "states": {"about": "All of these are r²SCAN+rVV10's, unless a key names another method. An atom's number is its place in the cell, and a bonded neighbour is any atom within about 1.3 times the sum of the covalent radii, which at a saddle can be a mere contact. Energies count from the surface before the step, with any arriving gas far away. Stiff vibrations are the harmonic ones above 1300 cm⁻¹, of the atoms around the reacting bonds alone. A slab's gap and edges are those of the whole thin slab at its k-points, surface states and underside included, so they aren't the material's own. Where a molecule has no bound empty level, its LUMO is a state of its box. The dipole is the whole cell's, and is positive where its positive end is on top. Bader's charges are from VASP's smooth valence density, in basins that critic2 found, and in tests lay up to 0.23 e from those of our DFT code (about 6% of Si's, and 10% of H's). ", "in_order": [{"state": "the surface before the step", "is": "a minimum", "energy_eV": 0.0, "lengths_Å": {"C82–H109": 2.8, "Si85–H109": 1.47, "Si85–C82": 1.96}, "stiff_vibrations_per_cm": [2180, 2182, 2262, 2266, 2275], "bonded_neighbours_Å": {"C82": "Si96 1.88, Si94 1.88, Si85 1.96, Si70 2.04", "Si85": "H109 1.47, H121 1.48, H123 1.48, C82 1.96", "H109": "Si85 1.47"}, "bader_charges_e": {"C82": -2.69, "Si85": 2.6, "H109": -0.63}, "gap_eV": {"r²SCAN+rVV10": 2.81, "HSE06-D3(BJ)": 3.41}, "band_edges_from_the_vacuum_eV": {"r²SCAN+rVV10": {"highest_filled": -6.03, "lowest_empty": -3.22}, "HSE06-D3(BJ)": {"highest_filled": -6.41, "lowest_empty": -2.99}}, "dipole_e_Å": -0.99}, {"state": "the surface after the step", "is": "a minimum", "lengths_Å": {"C82–H109": 1.08}, "stiff_vibrations_per_cm": [2171, 2179, 3187], "bonded_neighbours_Å": {"C82": "H109 1.08, Si96 1.86, Si94 1.86, Si70 1.89", "H109": "C82 1.08"}, "bader_charges_e": {"C82": -2.05, "H109": -0.03}, "gap_eV": {"r²SCAN+rVV10": 2.79, "HSE06-D3(BJ)": 3.41}, "band_edges_from_the_vacuum_eV": {"r²SCAN+rVV10": {"highest_filled": -6.03, "lowest_empty": -3.24}, "HSE06-D3(BJ)": {"highest_filled": -6.42, "lowest_empty": -3.01}}, "dipole_e_Å": -0.98}, {"state": "the leaving gas", "is": "a molecule of SiH₂", "stiff_vibrations_per_cm": [2036, 2038], "bonded_neighbours_Å": {"Si85": "H123 1.52, H121 1.52"}, "bader_charges_e": {"Si85": 1.31}, "homo_lumo_gap_eV": {"r²SCAN+rVV10": 2.23, "HSE06-D3(BJ)": 3.01}}]}, "structures": {"about": "Positions in Å of the reacting groups and the atoms that hold them, with the vacuum along +z. The minima and saddles are r²SCAN+rVV10's. The slab is periodic in its plane, so two bonded atoms may be printed a cell apart.", "the surface before the step": "Si70 7.12 3.10 12.92; C82 7.04 2.97 14.95; Si85 7.45 3.69 16.72; Si94 5.19 3.01 15.28; Si96 8.00 1.39 15.28; H109 6.93 2.77 17.74; H121 8.90 3.83 16.97; H123 6.83 5.01 16.97", "the surface after the step": "Si70 7.10 3.06 12.78; C82 7.03 2.95 14.66; Si94 5.28 3.05 15.28; Si96 7.99 1.49 15.28; H109 7.52 3.81 15.11"}, "notes_on_the_results": {"doubts": ["It ends on a hexagonally stacked bilayer, which is one of this polytype's two sorts of terrace."]}, "run_times": ["search for the lowest product with the learned potential PET-MAD and D3(BJ), 3 runs (122 to 124 atoms): 201 to 470 s each on 16 vCPUs (AMD EPYC).", "r²SCAN+rVV10 relaxation in VASP, with the learned potential PET-MAD choosing the steps, 3 runs (120 to 122 atoms): 315 to 475 s each on 16 vCPUs (AMD EPYC).", "r²SCAN+rVV10 single point in VASP, after a rough start in RPBE, 10 runs (120 to 124 atoms): 172 to 396 s each on 32 vCPUs (AMD EPYC, Intel Xeon).", "r²SCAN+rVV10 relaxation of a molecule in VASP, with the learned potential PET-MAD choosing the steps, 2 runs (2 to 3 atoms): 75 to 139 s each on 8 vCPUs (AMD EPYC).", "r²SCAN+rVV10 single point of a molecule in VASP, after a rough start in RPBE, 2 runs (2 to 3 atoms): 89 to 133 s each on 8 vCPUs (AMD EPYC).", "r²SCAN+rVV10 relaxation in VASP, with the learned potential PET-MAD choosing the steps, 7 runs (121 to 124 atoms): 189 to 363 s each on 32 vCPUs (AMD EPYC, Intel Xeon).", "relaxations with the learned potential PET-MAD and D3(BJ) (124 atoms): 353 s on 8 vCPUs (AMD EPYC).", "search for the step's paths with the learned potential PET-MAD and D3(BJ), 2 runs (124 atoms): 5,681 to 13,529 s each on 16 vCPUs (AMD EPYC, Intel Xeon).", "starts for a second search with the learned potential PET-MAD and D3(BJ), 2 runs (124 atoms): 259 to 290 s each on 8 vCPUs (AMD EPYC, Intel Xeon).", "searches for saddles and their ends with a learned potential, and not DFT, 2 runs (124 atoms): 65 to 135 s each on one shared H100.", "r²SCAN+rVV10 search for saddles and their ends in VASP, with the learned potential PET-MAD choosing the steps (124 atoms): 3,945 s on 32 vCPUs (AMD EPYC).", "first guesses at the step's saddles with the learned potential PET-MAD and D3(BJ) (124 atoms): 293 s on 16 vCPUs (AMD EPYC).", "relaxations with a learned potential, and not DFT (121 atoms): 8 s on one shared H100.", "checks of the proposed structures with the learned potential PET-MAD and D3(BJ) (124 atoms): 26 s on 8 vCPUs (AMD EPYC).", "rev-vdW-DF2 single point of a molecule in VASP, after a rough start in RPBE (3 atoms): 111 s on 8 vCPUs (Intel Xeon).", "RPBE single point of a molecule in VASP, after a rough start in RPBE (3 atoms): 59 s on 8 vCPUs (AMD EPYC).", "HSE06-D3(BJ) single point of a molecule in VASP, after a rough start in RPBE (3 atoms): 77 s on 8 vCPUs (AMD EPYC).", "rev-vdW-DF2 single point in VASP, after a rough start in RPBE, 2 runs (121 to 124 atoms): 117 to 144 s each on 16 vCPUs (AMD EPYC).", "RPBE single point in VASP, after a rough start in RPBE, 2 runs (121 to 124 atoms): 104 to 125 s each on 16 vCPUs (AMD EPYC).", "HSE06-D3(BJ) single point in VASP, after a rough start in RPBE, 2 runs (121 to 124 atoms): 301 to 302 s each on 32 vCPUs (AMD EPYC, Intel Xeon).", "r²SCAN+rVV10 force constants by finite differences in VASP, 2 runs (121 to 124 atoms): 2,436 to 2,740 s each on 32 vCPUs (AMD EPYC).", "r²SCAN+rVV10 force constants by finite differences in VASP (3 atoms): 458 s on 8 vCPUs (Intel Xeon)."]}